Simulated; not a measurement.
{"series": "The ions of HfCp₃₋ₙ(OH)ₙ, in the gas", "what_changes": "the number of Cp ligands that OH replaces, n", "about": "These values are gathered from the members' own records, and the series may have further members that aren't given here. A pair of members is compared in the methods that have both. The methods disagree on it if two put it in opposite orders, each by more than any stated margin, and it's otherwise too close to tell if one is within that margin. Signs are counted likewise. A percentage is null where the mean size is within the margin. Agreement between methods doesn't show that they're right.", "quantities": [{"quantity": "the vertical ionisation energy, in eV", "methods_and_checks": ["Single points in PySCF, in a triple-zeta basis with diffuse functions (quadruple zeta for CCSD(T)), on ωB97X-D3(BJ) structures, with a shared spin–orbit shift and, unless the value is vertical, zero-point energy. A member may never have been made. The check that follows covers only the members that are marked as within it. On 24 measured vertical ionisation energies of transition metals' compounds (d⁰ and d¹⁰ halides and oxides, metallocenes and two carbonyls), ωB97M-V is off by a mean of 0.22 eV (2.3%), which passes the limit of 5% that was set beforehand, as do its trends."], "members": [{"member": "HfCp2(OH)", "ωB97M-V": 5.53, "PBE0-D3(BJ)": 5.57, "r²SCAN-D4": 5.67, "B2GP-PLYP-D3(BJ)": 5.51}, {"member": "HfCp(OH)2", "ωB97M-V": 5.9, "PBE0-D3(BJ)": 5.96, "r²SCAN-D4": 6.05, "B2GP-PLYP-D3(BJ)": 5.9, "CCSD(T)": 5.94}, {"member": "Hf(OH)3", "ωB97M-V": 6.6, "PBE0-D3(BJ)": 6.7, "r²SCAN-D4": 6.76, "B2GP-PLYP-D3(BJ)": 6.62, "CCSD(T)": 6.62}], "agreement": {"margin": 0.05, "all methods": {"on_each_member's_sign": {"agree": 3, "disagree": 0}, "on_each_pair's_order": {"agree": 3, "disagree": 0}}, "PBE0-D3(BJ) against ωB97M-V": {"on_each_member's_sign": {"agree": 3, "disagree": 0}, "on_each_pair's_order": {"agree": 3, "disagree": 0}, "mean_difference": 0.0667, "mean_absolute_difference_as_percent_of_the_mean_size": 1.1, "mean_absolute_difference_in_changes_between_members_as_percent_of_their_mean_size": 5.6}, "r²SCAN-D4 against ωB97M-V": {"on_each_member's_sign": {"agree": 3, "disagree": 0}, "on_each_pair's_order": {"agree": 3, "disagree": 0}, "mean_difference": 0.15, "mean_absolute_difference_as_percent_of_the_mean_size": 2.5, "mean_absolute_difference_in_changes_between_members_as_percent_of_their_mean_size": 1.9}, "B2GP-PLYP-D3(BJ) against ωB97M-V": {"on_each_member's_sign": {"agree": 3, "disagree": 0}, "on_each_pair's_order": {"agree": 3, "disagree": 0}, "mean_difference": 0.0, "mean_absolute_difference_as_percent_of_the_mean_size": 0.2, "mean_absolute_difference_in_changes_between_members_as_percent_of_their_mean_size": 3.7}, "CCSD(T) against ωB97M-V": {"on_each_member's_sign": {"agree": 2, "disagree": 0}, "on_each_pair's_order": {"agree": 1, "disagree": 0}, "mean_difference": 0.03, "mean_absolute_difference_as_percent_of_the_mean_size": 0.5, "mean_absolute_difference_in_changes_between_members_as_percent_of_their_mean_size": 2.9}}}, {"quantity": "the adiabatic ionisation energy, in eV", "methods_and_checks": ["Single points in PySCF, in a triple-zeta basis with diffuse functions (quadruple zeta for CCSD(T)), on ωB97X-D3(BJ) structures, with a shared spin–orbit shift and, unless the value is vertical, zero-point energy. A member may never have been made. Each ion has the lowest form that any start reached. Other isomers weren't searched for, and may lie lower. The check that follows covers only the members that are marked as within it. On 23 measured adiabatic ionisation energies of transition metals' compounds (small oxides, carbonyls, Cp compounds and three monofluorides), ωB97M-V is off by a mean of 0.22 eV (2.9%), which passes the limit of 5% that was set beforehand, as do its trends."], "members": [{"member": "HfCp2(OH)", "ωB97M-V": 5.46, "PBE0-D3(BJ)": 5.51, "r²SCAN-D4": 5.61, "B2GP-PLYP-D3(BJ)": 5.46}, {"member": "HfCp(OH)2", "ωB97M-V": 5.81, "PBE0-D3(BJ)": 5.86, "r²SCAN-D4": 5.95, "B2GP-PLYP-D3(BJ)": 5.84, "CCSD(T)": 5.89}, {"member": "Hf(OH)3", "ωB97M-V": 6.38, "PBE0-D3(BJ)": 6.42, "r²SCAN-D4": 6.46, "B2GP-PLYP-D3(BJ)": 6.42, "CCSD(T)": 6.45}], "agreement": {"margin": 0.05, "all methods": {"on_each_member's_sign": {"agree": 3, "disagree": 0}, "on_each_pair's_order": {"agree": 3, "disagree": 0}}, "PBE0-D3(BJ) against ωB97M-V": {"on_each_member's_sign": {"agree": 3, "disagree": 0}, "on_each_pair's_order": {"agree": 3, "disagree": 0}, "mean_difference": 0.0467, "mean_absolute_difference_as_percent_of_the_mean_size": 0.8, "mean_absolute_difference_in_changes_between_members_as_percent_of_their_mean_size": 1.1}, "r²SCAN-D4 against ωB97M-V": {"on_each_member's_sign": {"agree": 3, "disagree": 0}, "on_each_pair's_order": {"agree": 3, "disagree": 0}, "mean_difference": 0.123, "mean_absolute_difference_as_percent_of_the_mean_size": 2.1, "mean_absolute_difference_in_changes_between_members_as_percent_of_their_mean_size": 7.6}, "B2GP-PLYP-D3(BJ) against ωB97M-V": {"on_each_member's_sign": {"agree": 3, "disagree": 0}, "on_each_pair's_order": {"agree": 3, "disagree": 0}, "mean_difference": 0.0233, "mean_absolute_difference_as_percent_of_the_mean_size": 0.4, "mean_absolute_difference_in_changes_between_members_as_percent_of_their_mean_size": 4.3}, "CCSD(T) against ωB97M-V": {"on_each_member's_sign": {"agree": 2, "disagree": 0}, "on_each_pair's_order": {"agree": 1, "disagree": 0}, "mean_difference": 0.075, "mean_absolute_difference_as_percent_of_the_mean_size": 1.2, "mean_absolute_difference_in_changes_between_members_as_percent_of_their_mean_size": 1.8}}}, {"quantity": "the adiabatic electron affinity, in eV", "methods_and_checks": ["Single points in PySCF, in a triple-zeta basis with diffuse functions (quadruple zeta for CCSD(T)), on ωB97X-D3(BJ) structures, with a shared spin–orbit shift and, unless the value is vertical, zero-point energy. A member may never have been made. Each ion has the lowest form that any start reached. Other isomers weren't searched for, and may lie lower. The check that follows covers only the members that are marked as within it. On 36 measured adiabatic electron affinities of transition metals' compounds (mostly oxides and carbonyls, with only two halides), ωB97M-V is off by a mean of 0.20 eV (9.8%), which passes the limit of 12% that was set beforehand, as do its trends."], "members": [{"member": "HfCp2(OH)", "note": "In ωB97M-V the anion lies above the neutral and a free electron, so it's at best metastable. HfCp2(OH)⁻ holds its electron so weakly that more diffuse functions might bind it markedly more.", "ωB97M-V": -0.05, "PBE0-D3(BJ)": -0.02, "r²SCAN-D4": 0.02, "B2GP-PLYP-D3(BJ)": 0.08}, {"member": "HfCp(OH)2", "ωB97M-V": 0.06, "PBE0-D3(BJ)": 0.08, "r²SCAN-D4": 0.06, "B2GP-PLYP-D3(BJ)": 0.17, "CCSD(T)": 0.25}, {"member": "Hf(OH)3", "ωB97M-V": 0.44, "PBE0-D3(BJ)": 0.42, "r²SCAN-D4": 0.34, "B2GP-PLYP-D3(BJ)": 0.46, "CCSD(T)": 0.54}], "agreement": {"margin": 0.05, "all methods": {"on_each_member's_sign": {"agree": 2, "disagree": 0, "too_close_to_tell": 1}, "on_each_pair's_order": {"agree": 2, "disagree": 0, "too_close_to_tell": 1}}, "PBE0-D3(BJ) against ωB97M-V": {"on_each_member's_sign": {"agree": 2, "disagree": 0, "too_close_to_tell": 1}, "on_each_pair's_order": {"agree": 3, "disagree": 0}, "mean_difference": 0.01, "mean_absolute_difference_as_percent_of_the_mean_size": 12.7, "mean_absolute_difference_in_changes_between_members_as_percent_of_their_mean_size": 10.2}, "r²SCAN-D4 against ωB97M-V": {"on_each_member's_sign": {"agree": 2, "disagree": 0, "too_close_to_tell": 1}, "on_each_pair's_order": {"agree": 2, "disagree": 0, "too_close_to_tell": 1}, "mean_difference": -0.01, "mean_absolute_difference_as_percent_of_the_mean_size": 30.9, "mean_absolute_difference_in_changes_between_members_as_percent_of_their_mean_size": 34.7}, "B2GP-PLYP-D3(BJ) against ωB97M-V": {"on_each_member's_sign": {"agree": 2, "disagree": 0, "too_close_to_tell": 1}, "on_each_pair's_order": {"agree": 3, "disagree": 0}, "mean_difference": 0.0867, "mean_absolute_difference_as_percent_of_the_mean_size": 47.3, "mean_absolute_difference_in_changes_between_members_as_percent_of_their_mean_size": 22.4}, "CCSD(T) against ωB97M-V": {"on_each_member's_sign": {"agree": 2, "disagree": 0}, "on_each_pair's_order": {"agree": 1, "disagree": 0}, "mean_difference": 0.145, "mean_absolute_difference_as_percent_of_the_mean_size": 58.0, "mean_absolute_difference_in_changes_between_members_as_percent_of_their_mean_size": 23.7}}}, {"quantity": "the peak of the total cross section for ionisation by electrons, in Å²", "methods_and_checks": ["The binary-encounter-Bethe (BEB) model, on PySCF's Hartree–Fock orbitals with its threshold moved to DFT's ionisation energy, or on G₀W₀'s levels from ωB97X-D3(BJ). Both have core potentials beyond Ne. On 1 measured peak cross section of a transition metal's compound, BEB on Hartree–Fock's levels is off by 0.30 Å² (2.0%), but that is too few to judge."], "members": [{"member": "HfCp2(OH)", "BEB on Hartree–Fock's levels": 28.1, "BEB on G₀W₀'s levels": 32.1}, {"member": "HfCp(OH)2", "BEB on Hartree–Fock's levels": 18.8, "BEB on G₀W₀'s levels": 21.7}, {"member": "Hf(OH)3", "BEB on Hartree–Fock's levels": 9.74, "BEB on G₀W₀'s levels": 11.4}], "agreement": {"BEB on G₀W₀'s levels against BEB on Hartree–Fock's levels": {"on_each_member's_sign": {"agree": 3, "disagree": 0}, "on_each_pair's_order": {"agree": 3, "disagree": 0}, "mean_difference": 2.85, "mean_absolute_difference_as_percent_of_the_mean_size": 15.1, "mean_absolute_difference_in_changes_between_members_as_percent_of_their_mean_size": 12.7}}}, {"quantity": "the mean static electronic polarisability, in Å³", "methods_and_checks": ["ωB97M-V without its VV10 term, in PySCF, with all electrons in x2c-TZVPPall and diffuse functions. The polarisability is the electronic part alone, from the dipole in small static fields. The check that follows covers only the members that are marked as within it. On 16 measured polarisabilities (of hydrides, halides, three metallocenes and OsO4), ωB97M-V is off by a mean of 0.31 Å³ (3.6%), which passes the limit of 6% that was set beforehand, as do its trends."], "members": [{"member": "HfCp2(OH)", "ωB97M-V": 21.5}, {"member": "HfCp(OH)2", "ωB97M-V": 15.6}, {"member": "Hf(OH)3", "ωB97M-V": 9.58}]}]}